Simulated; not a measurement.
{"formula": "LaNiAuAl2", "space_group": "P4/nmm", "property": "Bader charges", "method": {"name": "r²SCAN, with Bader's analysis of the density", "program": "our DFT code", "known_error": "In our tests on over 100 crystals, our DFT code's and VASP's mean charges of an element differed by 0.01 e in the median, and by about 0.3 e at most, in perchlorates, where our DFT code's match a calculation with all the electrons."}, "notes": ["Sites are numbered by element in the order of the structure's list, and are given only where an element's atoms differ by 0.05 e or more.", "A Bader charge is not an oxidation state: in a salt it's usually smaller, and in an alloy it also counts how the atoms share the space.", "Our own script averages the atoms' charges, and gives any maximum of the density on a bond between two like atoms of a non-metal or metalloid to those atoms.", "Electrons between the atoms, as in an electride, count as an atom's unless the density has a maximum there.", "The values leave out spin–orbit coupling."], "values": {"mean_charges_e": {"La": 1.57, "Ni": -1.63, "Au": -2.86, "Al": 1.46}, "charges_of_unlike_sites_e": {"Al1": 1.58, "Al2": 1.34}, "mean_basin_volumes_Å3": {"La": 21.7, "Ni": 21.5, "Au": 34.2, "Al": 9.5}}, "structure": {"origin_choice": 2, "cell": {"a": 4.35, "c": 10.197}, "sites": [["La", "2c", 0.25, 0.25, 0.2338], ["Ni", "2a", 0.75, 0.25, 0], ["Au", "2c", 0.25, 0.25, 0.6407], ["Al", "2b", 0.75, 0.25, 0.5], ["Al", "2c", 0.25, 0.25, 0.8969]], "relaxed_in": "r²SCAN", "starting_structure": "a calculated one from the Open Quantum Materials Database"}, "ground_state": {"method": "r²SCAN", "program": "our DFT code", "energy_above_hull_meV_per_atom": 76, "magnetic_order": "none"}, "run_times": {"this_property": ["Our DFT code, r²SCAN single point with Bader charges (10 atoms, 486 k-points): 49 s on 4 vCPUs (AMD EPYC)."]}}